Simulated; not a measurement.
{"formula": "Na2Ca4ZrNbSi4O17F", "space_group": "P2_1", "property": "Bader charges", "method": {"name": "r²SCAN, with Bader's analysis of the density", "program": "our DFT code", "known_error": "In our tests on over 100 crystals, our DFT code's and VASP's mean charges of an element differed by 0.01 e in the median, and by about 0.3 e at most, in perchlorates, where our DFT code's match a calculation with all the electrons."}, "notes": ["Sites are numbered by element in the order of the structure's list, and are given only where an element's atoms differ by 0.05 e or more.", "A Bader charge is not an oxidation state: in a salt it's usually smaller, and in an alloy it also counts how the atoms share the space.", "Our own script averages the atoms' charges, and gives any maximum of the density on a bond between two like atoms of a non-metal or metalloid to those atoms.", "The remaining notes are on the crystal's structure and ground state.", "In a wide-gap oxide of Ti, V, Nb, Ta, Mo or W, the gap in r²SCAN is typically 0 to 15% below the measured edge of absorption, by our tests."], "caution": "The crystal's structure or ground state is in some doubt; see the notes after the results.", "structure": {"cell": {"a": 7.294, "b": 10.259, "c": 10.837, "beta": 108.96}, "sites": [["Na", "2a", 0.0524, 0, 0.3675], ["Na", "2a", 0.1874, 0.1492, 0.122], ["Ca", "2a", 0.0531, 0.3801, 0.3481], ["Ca", "2a", 0.1989, 0.7645, 0.1533], ["Ca", "2a", 0.2989, 0.262, 0.854], ["Ca", "2a", 0.4461, 0.4916, 0.6337], ["Zr", "2a", 0.4467, 0.8734, 0.658], ["Nb", "2a", 0.3037, 0.6346, 0.865], ["Si", "2a", 0.0648, 0.6943, 0.4391], ["Si", "2a", 0.135, 0.4464, 0.0721], ["Si", "2a", 0.3034, 0.956, 0.921], ["Si", "2a", 0.3756, 0.1952, 0.5665], ["O", "2a", 0.0194, 0.7193, 0.2864], ["O", "2a", 0.0641, 0.7022, 0.7777], ["O", "2a", 0.0795, 0.981, 0.9171], ["O", "2a", 0.1151, 0.3209, 0.9814], ["O", "2a", 0.1386, 0.2055, 0.524], ["O", "2a", 0.1521, 0.5524, 0.4903], ["O", "2a", 0.1816, 0.8182, 0.5256], ["O", "2a", 0.2021, 0.5794, 0.0178], ["O", "2a", 0.2716, 0.4192, 0.2219], ["O", "2a", 0.274, 0.4747, 0.7856], ["O", "2a", 0.2912, 0.9586, 0.7678], ["O", "2a", 0.3795, 0.8169, 0.9899], ["O", "2a", 0.4092, 0.3007, 0.4633], ["O", "2a", 0.4191, 0.0819, 0.9961], ["O", "2a", 0.4275, 0.0471, 0.5402], ["O", "2a", 0.4558, 0.6988, 0.7557], ["O", "2a", 0.4784, 0.2524, 0.71], ["F", "2a", 0.2432, 0.9699, 0.2396]], "relaxed_in": "r²SCAN", "starting_structure": "a calculated one from the Materials Project"}, "values": {"mean_charges_e": {"Na": 0.89, "Ca": 1.64, "Zr": 2.76, "Nb": 2.86, "Si": 3.32, "O": -1.55, "F": -0.86}, "charges_of_unlike_sites_e": {"O1": -1.63, "O2": -1.23, "O3": -1.71, "O4": -1.63, "O5": -1.71, "O6": -1.63, "O7": -1.57, "O8": -1.57, "O9": -1.58, "O10": -1.23, "O11": -1.57, "O12": -1.6, "O13": -1.58, "O14": -1.59, "O15": -1.6, "O16": -1.32, "O17": -1.63}, "mean_basin_volumes_Å3": {"Na": 8.4, "Ca": 12.0, "Zr": 10.0, "Nb": 9.3, "Si": 2.8, "O": 16.0, "F": 16.1}}, "ground_state": {"method": "r²SCAN", "program": "our DFT code", "energy_above_hull_meV_per_atom": 0, "magnetic_order": "none"}, "notes_on_the_results": {"notes": ["The remaining notes are on the crystal's structure and ground state.", "Learned potentials relaxed some other structures of this formula and put them higher, and DFT didn't calculate them, so one may still be lower."]}, "run_times": {"this_property": ["Our DFT code, r²SCAN single point with Bader charges (60 atoms, 48 k-points): 70 s on 16 vCPUs (AMD EPYC)."]}}